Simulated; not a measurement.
{"formula": "Dy2S2ICl", "space_group": "Pmm2", "property": "refractive index and optical absorption", "method": {"name": "r²SCAN+rVV10 by independent particles, moved to HSE06's gap, without excitons, local fields, phonons or spin–orbit coupling", "program": "our DFT code", "known_error": "We have no test with 4f electrons held in the core, and in our tests on 54 other crystals with direct gaps over 1.2 eV, it missed the refractive index measured below the gap by 3% on average."}, "notes": ["Local fields would lower the index and the absorption most for light polarised perpendicular to its layers. In our tests on four layered semiconductors, that index less the one within the layers was 0.2 to 0.6 too high, so a large birefringence may be half the real one, and a small one many times too small or of the wrong sign. If p, d or f levels of I form a band edge, spin–orbit coupling mixes them, which can brighten a weak or forbidden transition, though not one that parity forbids, and can shrink the spread between polarisations. The 4f electrons of Dy are held in the core, so every transition from or to them is missing, and the real crystal can absorb light below these onsets.", "The onsets share the error of HSE06's gap. In our tests on six semiconductors with 4f electrons in the core, HSE06's gap was narrower than the measured one, mostly an edge of absorption, by 0.35 eV on average and by up to 0.6.", "The remaining notes are on the crystal's structure and ground state.", "Dy is calculated as trivalent, with its 4f electrons held in the core, so their moment and levels are left out. Its PAW file is pslibrary's, regenerated with an added f projector that was set by agreement with VASP.", "The gap in r²SCAN+rVV10 is usually too narrow, but the 4f levels that are left out, above all Pr's and Tb's, can really lie inside a wide gap, and make the real one narrower still.", "With spin–orbit coupling a gap in r²SCAN+rVV10 is usually too narrow, so it needn't be nearer the real one than the gap without.", "The ground state's values with spin–orbit coupling are our DFT code's without it, plus the changes that VASP finds in r²SCAN, since our DFT code can't add it with our PAW files that hold 4f electrons in the core."], "caution": "Some of these results are doubtful; see the notes after them.", "structure": {"cell": {"a": 4.073, "b": 5.341, "c": 8.221}, "sites": [["Dy", "1a", 0, 0, 0], ["Dy", "1d", 0.5, 0.5, 0.2757], ["S", "1b", 0, 0.5, 0.0556], ["S", "1c", 0.5, 0, 0.2254], ["I", "1b", 0, 0.5, 0.5462], ["Cl", "1c", 0.5, 0, 0.7916]], "relaxed_in": "r²SCAN+rVV10", "starting_structure": "a calculated one from the Open Quantum Materials Database"}, "values": {"refractive_index_at_long_wavelengths": 2.15, "electronic_permittivity": 4.64, "refractive_index_at_589_nm": 2.25, "refractive_index_at_589_nm_by_polarisation": {"along a": 2.28, "along b": 2.29, "along c": 2.18}, "birefringence_at_long_wavelengths": 0.085, "birefringence_at_589_nm": 0.114, "abbe_number": 16, "onset_of_direct_absorption_at_1_per_μm_eV": 3.75, "onset_above_band_gap_eV": 0.2, "onset_of_direct_absorption_at_10_per_μm_eV": 4.1, "direct_absorption_at_589_nm_per_μm": 0, "efficiency_of_an_ideal_solar_cell_0.5_μm_thick_by_direct_absorption_percent": 0.6}, "ground_state": {"method": "r²SCAN+rVV10", "program": "our DFT code", "energy_above_hull_meV_per_atom": 16, "magnetic_order_without_4f_moments": "none"}, "notes_on_the_results": {"notes": ["Every transition is moved up by 0.57 eV, which makes the least direct gap 3.54 eV, as in HSE06. That is also its band gap.", "The transition across r²SCAN+rVV10's least direct gap, at Γ, is weak: its Kane energy 2|p|²/m is 0.45 eV, as a mean over polarisations (1.3 along a, 0.00 along b and 0.00 along c). The first transition at that point whose mean Kane energy is 1 eV or more lies 0.45 eV higher.", "Some polarisation reaches 1 per μm at 3.59 eV, and at 3.97 eV all of them do, a spread of 0.39 eV. By axis, it is first reached at 3.59 eV along a, 3.97 eV along b and 3.91 eV along c.", "Up to 11 eV, the mean ε₂, smoothed by 0.1 eV, has peaks of 6.6 at 4.6 eV, 5.3 at 6.2 eV and 6.5 at 8.7 eV.", "Spin–orbit coupling, which is left out, narrows the least direct gap by an estimated 0.15 eV, and may move the onsets by as much.", "The remaining notes are on the crystal's structure and ground state.", "The ground state's band edges weren't searched for again with spin–orbit coupling, so its gap with that may be too wide."]}, "run_times": {"this_property": ["Our DFT code, HSE06 single point with band energies (6 atoms, 64 k-points, bands at 4 k-points): 79 s on 16 vCPUs (Intel Xeon).", "Our DFT code, r²SCAN+rVV10 single point with independent-particle optics (6 atoms, 108 k-points, 71 bands, k·p interpolation between the k-points): 53 s on 4 vCPUs (Intel Xeon).", "Our DFT code, r²SCAN+rVV10 single point with independent-particle optics (6 atoms, 108 k-points, 1 k-point for the optics, 24 empty bands): 35 s on 4 vCPUs (Intel Xeon).", "Together these used 27 vCPU-minutes."]}}